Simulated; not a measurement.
{"formula": "Sc3IrIn3Sn2", "space_group": "P-62m", "property": "Mössbauer parameters", "of": {"nucleus": "193Ir"}, "method": {"name": "r²SCAN", "program": "dft", "known_error": "These runs use's own PAW data, which differ from the ground state's."}, "notes": ["Spin–orbit coupling is left out, which can move the gradients at and beside Ir, In and Sn. In our tests it moved some heavy elements' by next to nothing, and Bi's in Bi₂Se₃ by over half.", "The line was fitted to shifts from −2.26 to +0.26 mm/s, so one outside that range may be further off."], "values": {"sites": {"Ir": {"isomer_shift_mm_per_s": 0.36, "quadrupole_splitting_mm_per_s": 0.7, "Vzz_1e21_V_per_m2": 4.52, "asymmetry": 0, "Vzz_axis": "along c"}}}, "structure": {"cell": {"a": 7.368, "c": 4.233}, "sites": [["Sc", "3f", 0.3808, 0, 0], ["Ir", "1a", 0, 0, 0], ["In", "3g", 0.7596, 0, 0.5], ["Sn", "2d", "1/3", "2/3", 0.5]], "relaxed_in": "r²SCAN", "starting_structure": "a calculated one from the Alexandria database"}, "ground_state": {"method": "r²SCAN", "program": "dft", "energy_above_hull_meV_per_atom": 22, "magnetic_order": "none"}, "notes_on_the_results": {"notes": ["The parameters are for atoms at rest. Velocities are for the γ ray of 73 keV. The splitting has the sign of eQVzz, for the ground level's tabulated quadrupole moment Q of +751 mb (Stone, IAEA, INDC(NDS)-0833, 2021).", "By Löwdin's projections in the DFT code, Ir's d orbitals hold 8.14 electrons, and dxy + dx²−y² − (dxz + dyz)/2 − dz² is +0.07, with z along the axis of Vzz. These counts move charge from anions to cations, so they compare only between sites with like neighbours, and to about 0.03 electron. A positive imbalance makes Vzz more positive, but uneven p orbitals, which aren't counted, often outweigh it.", "The isomer shift is against Ir metal, from the density at the nucleus by a straight line that is fitted to the measured shifts of 7 sites. So few sites make the known error itself unsure, and five of them are complex ions, which we calculated in salts of our own choice."]}, "run_times": {"this_property": ["r²SCAN single point with electric field gradients (9 atoms, 2,299 k-points): 71 s on 4 vCPUs (Intel Xeon).", "r²SCAN single point with electric field gradients on a coarser k-mesh as a check (9 atoms, 1,215 k-points): 56 s on 4 vCPUs (Intel Xeon).", "r²SCAN single point (9 atoms, 588 k-points): 33 s on 4 vCPUs (AMD EPYC).", "Together these used 11 vCPU-minutes."]}}